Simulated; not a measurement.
{"series": "dissociative adsorption, as the site changes (reaction: H₂O(g) → OH* + H*; crystal: 4H-SiC; face: (000-1) with bilayer steps; cover of the other sites: H)", "what_changes": "the site", "about": "These values are gathered from the members' own records, and the series may have further members that aren't given here. A pair of members is compared in the methods that have both. The methods disagree on it if two put it in opposite orders, each by more than any stated margin, and it's otherwise too close to tell if one is within that margin. Signs are counted likewise. A percentage is null where the mean size is within the margin. Agreement between methods doesn't show that they're right.", "quantities": [{"quantity": "the largest rise on the whole way from the reactants to the products, any desorption included, in eV", "methods_and_checks": ["Plane-wave PAW DFT on slabs in the DFT code, with no zero-point terms. A learned potential proposed the structures, r²SCAN+rVV10 converged them, and any other method is a single point on those. This sort of step missed our check against measurements. Against 3 measured activation energies of hydrides' and HCl's sticking on Si(001) and Ge(001), with zero-point terms added and the lowest of our mechanisms for each, r²SCAN+rVV10 was off by 0.33 eV on average (98% of their mean size), and too low in each. On the same structures the error was 0.26 eV (77%) in HSE06-D3(BJ), 0.21 eV (62%) in rev-vdW-DF2, 0.19 eV (57%) in RPBE. An apparent activation energy of sticking is only a rough measure of the saddle's energy from the gas. RPBE has no dispersion term, so can put a state that dispersion binds, as it does a large adsorbed molecule, far too high. The methods' agreement is therefore also counted without it."], "members": [{"member": "at an atom of a step's edge and a top atom bonded to it (bare Si and bare C)", "r²SCAN+rVV10": 0.14, "HSE06-D3(BJ)": 0.15, "rev-vdW-DF2": 0.1, "RPBE": 0.06, "ωB97M-V": 0.2}, {"member": "at an atom of a step's edge and the lower terrace's nearest (bare Si and bare C)", "note": "No saddle was found.", "r²SCAN+rVV10": 0.0}, {"member": "at two neighbouring atoms of a step's edge (bare Si and bare Si)", "note": "No path was found."}]}, {"quantity": "the reaction energy, in eV", "methods_and_checks": ["Plane-wave PAW DFT on slabs in the DFT code, with no zero-point terms. A learned potential proposed the structures, r²SCAN+rVV10 converged them, and any other method is a single point on those. This sort of step missed our check against measurements. Against 3 measured activation energies of hydrides' and HCl's sticking on Si(001) and Ge(001), with zero-point terms added and the lowest of our mechanisms for each, r²SCAN+rVV10 was off by 0.33 eV on average (98% of their mean size), and too low in each. On the same structures the error was 0.26 eV (77%) in HSE06-D3(BJ), 0.21 eV (62%) in rev-vdW-DF2, 0.19 eV (57%) in RPBE. An apparent activation energy of sticking is only a rough measure of the saddle's energy from the gas. RPBE has no dispersion term, so can put a state that dispersion binds, as it does a large adsorbed molecule, far too high. The methods' agreement is therefore also counted without it."], "members": [{"member": "at an atom of a step's edge and a top atom bonded to it (bare Si and bare C)", "r²SCAN+rVV10": -3.88, "HSE06-D3(BJ)": -3.83, "rev-vdW-DF2": -3.62, "RPBE": -3.1, "ωB97M-V": -3.95}, {"member": "at an atom of a step's edge and the lower terrace's nearest (bare Si and bare C)", "r²SCAN+rVV10": -4.51, "HSE06-D3(BJ)": -4.6, "rev-vdW-DF2": -4.34, "RPBE": -3.81}, {"member": "at two neighbouring atoms of a step's edge (bare Si and bare Si)", "note": "Its own record lists a doubt. The program warned of one of its states in RPBE.", "r²SCAN+rVV10": -4.06, "HSE06-D3(BJ)": -4.11, "rev-vdW-DF2": -3.93, "RPBE": -3.36, "ωB97M-V": -4.52}], "agreement": {"margin": 0.03, "all methods but RPBE": {"on_each_member's_sign": {"agree": 3, "disagree": 0}, "on_each_pair's_order": {"agree": 3, "disagree": 0}}, "all methods": {"on_each_member's_sign": {"agree": 3, "disagree": 0}, "on_each_pair's_order": {"agree": 3, "disagree": 0}}, "HSE06-D3(BJ) against r²SCAN+rVV10": {"on_each_member's_sign": {"agree": 3, "disagree": 0}, "on_each_pair's_order": {"agree": 3, "disagree": 0}, "mean_difference": -0.03, "mean_absolute_difference_as_percent_of_the_mean_size": 1.5, "mean_absolute_difference_in_changes_between_members_as_percent_of_their_mean_size": 22.2}, "rev-vdW-DF2 against r²SCAN+rVV10": {"on_each_member's_sign": {"agree": 3, "disagree": 0}, "on_each_pair's_order": {"agree": 3, "disagree": 0}, "mean_difference": 0.187, "mean_absolute_difference_as_percent_of_the_mean_size": 4.5, "mean_absolute_difference_in_changes_between_members_as_percent_of_their_mean_size": 20.6}, "ωB97M-V against r²SCAN+rVV10": {"on_each_member's_sign": {"agree": 2, "disagree": 0}, "on_each_pair's_order": {"agree": 1, "disagree": 0}, "mean_difference": -0.265, "mean_absolute_difference_as_percent_of_the_mean_size": 6.7, "mean_absolute_difference_in_changes_between_members_as_percent_of_their_mean_size": 216.7}, "RPBE against r²SCAN+rVV10": {"on_each_member's_sign": {"agree": 3, "disagree": 0}, "on_each_pair's_order": {"agree": 3, "disagree": 0}, "mean_difference": 0.727, "mean_absolute_difference_as_percent_of_the_mean_size": 17.5, "mean_absolute_difference_in_changes_between_members_as_percent_of_their_mean_size": 12.7}}}]}